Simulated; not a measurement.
{"formula": "CaTi4O8", "space_group": "C2/m", "property": "magnetic ordering temperature, exchange couplings and magnons", "method": {"name": "r²SCAN+U (U = 1.4 eV on Ti) fit to collinear orders' energies, with a classical Monte Carlo", "program": "The DFT code and UppASD 6.0.2", "known_error": "On oxides and fluorides with a U it was mostly too low, and came within a quarter of the measured ordering temperature for 7 of 9 in our first test but only 1 of 11 in a second, where it gave 0.1 to 2 times the measured one, and it was far too high for a ferromagnetic iodide."}, "notes": ["These values belong to the calculated collinear order, which may well not be the real one, and another order would have others.", "The couplings are from the energies of collinear orders, with the relaxed crystal held. 21 runs were made, in cells of up to 26 atoms. The k-meshes have 60 to 120 points.", "The model leaves out anisotropy, which can hold a collinear order against a small gain.", "The Curie–Weiss temperature is much rougher than an ordering temperature, and can have the wrong sign where couplings compete.", "A coupling's neighbours are the number of such pairs that an atom of its first site has, on average.", "With the same couplings, quantum spins S would have mean-field and Curie–Weiss temperatures (S + 1)/S times as large as these classical ones.", "With a U the couplings and magnons may still be too strong. Classical spins order too low, which can hide that in the temperature.", "An element's sites are numbered as they come in the structure.", "The remaining notes are on the crystal's structure and ground state.", "r²SCAN+U can choose the wrong magnetic order, or give one to a crystal that really has none.", "A U can give moments to a compound with one d electron that really has none, as it does the metal SrVO₃, and VO₂, whose ions really pair.", "With a U, an order of the d orbitals can distort a crystal far more than it really does."], "caution": "Some of these results are doubtful; see the notes after them.", "values": {"curie_temperature_K": null, "mean_field_temperature_K": null, "curie_weiss_temperature_K": 78, "model_keeps_the_order": false, "magnon_bandwidth_meV": null, "mean_spins_with_what_they_induce_μB": {"Ti2": 1.0, "Ti1": 1.0}, "chief_couplings": [{"pair": "Ti2–Ti1", "distance_Å": 2.98, "neighbours": 2, "J_meV": 10.5}, {"pair": "Ti2–Ti1", "distance_Å": 5.21, "neighbours": 2, "J_meV": 2.2}, {"pair": "Ti2–Ti1", "distance_Å": 7.16, "neighbours": 4, "J_meV": 0.02}, {"pair": "Ti2–Ti2", "distance_Å": 5.97, "neighbours": 2, "J_meV": -0.29}, {"pair": "Ti2–Ti2", "distance_Å": 6.0, "neighbours": 4, "J_meV": -1.4}, {"pair": "Ti2–Ti2", "distance_Å": 6.57, "neighbours": 4, "J_meV": -0.05}, {"pair": "Ti1–Ti1", "distance_Å": 5.97, "neighbours": 2, "J_meV": -2.5}, {"pair": "Ti1–Ti1", "distance_Å": 6.0, "neighbours": 4, "J_meV": 0.5}, {"pair": "Ti1–Ti1", "distance_Å": 6.51, "neighbours": 2, "J_meV": -0.8}]}, "structure": {"cell": {"a": 10.417, "b": 5.969, "c": 6.511, "beta": 121.31}, "sites": [["Ca", "2a", 0, 0, 0], ["Ti", "2c", 0, 0, 0.5], ["Ti", "2d", 0, 0.5, 0.5], ["Ti", "4f", 0.25, 0.25, 0.5], ["O", "4i", 0.2237, 0, 0.673], ["O", "4i", 0.2629, 0, 0.3102], ["O", "8j", 0.0298, 0.2493, 0.3112]], "relaxed_in": "r²SCAN+U (U = 1.4 eV on Ti)", "starting_structure": "a calculated one from the Materials Project"}, "ground_state": {"method": "r²SCAN+U", "program": "dft", "energy_above_hull_meV_per_atom": 94, "magnetic_order": "ferromagnetic", "kind_of_order_is_decided_in_this_method": false}, "notes_on_the_results": {"notes": ["They are fitted to E = −Σ J e·e over pairs of unit vectors, so a positive J favours parallel spins. There are 12 couplings, out to 7.2 Å, which take in those of longer bonds. Of the couplings, 3 are too small to tell from none, and taken as none. The fit misses the energies by 0.05 meV per spin, where those energies span 26 meV per spin. One of the orders lies 0.76 meV per spin below the calculated order.", "All of one atom's couplings add up to: Ti2 +19.3, Ti1 +21.2 meV.", "Cooled in UppASD, the model ends in another collinear order, 0.77 meV per spin below this order. That gain is 7.1% of the cooled state's energy. In that state the Ti1–Ti1 pairs at 6.51 Å that are parallel in this order have a mean cosine of −1.00, and the Ti2–Ti2 pairs at 6.57 Å that are parallel in this order have a mean cosine of −1.00.", "In a classical Monte Carlo (UppASD) the cooled state orders at 34 K, against 85 K in mean field. Since that state isn't the collinear order that was calculated, neither of its temperatures is given as a value.", "The remaining notes are on the crystal's structure and ground state.", "The crystal's relaxation began in space group R-3m with 13 atoms in the primitive cell, and didn't keep that symmetry.", "The magnetic order is undecided, since the lowest states are too close to rank with confidence."]}, "run_times": {"this_property": ["r²SCAN+U single point, 2 runs (13 atoms, 120 k-points, spin-polarised): 22 to 23 s each on 4 vCPUs (AMD EPYC).", "r²SCAN+U single point, 19 runs (26 atoms, spin-polarised): from 11 s to 41 s (both of those: 60 k-points) on 16 vCPUs (AMD EPYC), summing to 6.2 min.", "UppASD, classical Heisenberg Monte Carlo temperature scan with the model's ground state (2 spins and 17 couplings per cell, supercells of some thousands of spins): 20 s on 16 vCPUs (AMD EPYC).", "Together these used 1.8 vCPU-hours."]}}